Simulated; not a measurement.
{"formula": "RbH2I", "space_group": "Pmmn", "property": "spin–orbit splittings at the band edges", "method": {"name": "r²SCAN with spin–orbit coupling", "program": "dft", "known_error": "In our tests on 11 semiconductors with no atom heavier than tellurium, r²SCAN's split-off energies were typically 5% under the measured ones (in Carrier and Wei, arXiv:cond-mat/0403409), while its gaps are usually too narrow, and its spin splittings have had only one test against measurement (Sakano et al., arXiv:1205.3005)."}, "notes": ["The bands, and so the gap, were made self-consistent with spin–orbit coupling, with no atom moved.", "The crystal has an inversion, which with time reversal keeps every level twofold, so no band's spins are split.", "The remaining notes are on the crystal's structure and ground state.", "The gap in r²SCAN+rVV10 is typically 20 to 30% too narrow, by our tests.", "With spin–orbit coupling a gap in r²SCAN+rVV10 is usually too narrow, so it needn't be nearer the real one than the gap without."], "caution": "Some of these results are doubtful; see the notes after them.", "structure": {"origin_choice": 2, "cell": {"a": 5.085, "b": 5.403, "c": 7.819}, "sites": [["Rb", "2a", 0.25, 0.25, 0.2451], ["H", "4e", 0.25, 0.6808, 0.5343], ["I", "2a", 0.25, 0.25, 0.7833]], "relaxed_in": "r²SCAN+rVV10", "starting_structure": "a calculated one from the Alexandria database"}, "values": {"r²SCAN_gap_without_the_coupling_eV": 4.99, "r²SCAN_gap_with_the_coupling_eV": 4.73, "valence_top_at": "Γ", "conduction_bottom_at": "Γ", "valence_spin_splitting_meV": 0, "valence_spin_splitting_coefficient_α_eV_Å": 0, "conduction_spin_splitting_meV": 0, "conduction_spin_splitting_coefficient_α_eV_Å": 0}, "ground_state": {"method": "r²SCAN+rVV10", "program": "dft", "energy_above_hull_meV_per_atom": 28, "magnetic_order": "none"}, "notes_on_the_results": {"notes": ["Without the coupling, the valence edge at Γ has three levels within 189 meV. With it, the second pair of levels there lies 134 meV lower than the first, and the third 262 meV lower. The closest fit to one threefold level has a split-off energy of 151 meV. That doesn't count as a value, since without the coupling another level lies only 38 meV beyond them, and may be among those pairs.", "Without the coupling, the conduction edge isn't a threefold level that lies clear of the other bands, so it gets no split-off energy.", "The remaining notes are on the crystal's structure and ground state.", "The crystal's strongest bonds, judged by their lengths, formed layers before its relaxation, and now form a three-dimensional network."]}, "run_times": {"this_property": ["r²SCAN single point, 2 runs (8 atoms): 9 s (54 k-points) and 14 s (200 k-points) on 4 vCPUs (Intel Xeon).", "r²SCAN single point with band energies, 2 runs (8 atoms, 54 k-points): 9 s (bands at 14 k-points) and 11 s (bands at 72 k-points) on 4 vCPUs (Intel Xeon).", "r²SCAN+SOC single point with band energies (8 atoms, 54 k-points, with a search for the band edges over many further k-points): 8 s on 16 vCPUs (Intel Xeon).", "Together these used 5.0 vCPU-minutes."]}}